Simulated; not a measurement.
{"formula": "UCu2P2", "space_group": "P-3m1", "property": "Bader charges", "method": {"name": "r²SCAN, with Bader's analysis of the density", "program": "our DFT code", "known_error": "In our tests on over 100 crystals, our DFT code's and VASP's mean charges of an element differed by 0.01 e in the median, and by about 0.3 e at most, in perchlorates, where our DFT code's match a calculation with all the electrons."}, "notes": ["A Bader charge is not an oxidation state: in a salt it's usually smaller, and in an alloy it also counts how the atoms share the space.", "Our own script averages the atoms' charges, and gives any maximum of the density on a bond between two like atoms of a non-metal or metalloid to those atoms.", "Electrons between the atoms, as in an electride, count as an atom's unless the density has a maximum there.", "The values leave out spin–orbit coupling.", "The remaining notes are on the crystal's structure and ground state.", "A partly filled 5f shell has several states in r²SCAN, and a calculation can end in one that is up to 0.1 eV per atom above the lowest, with another gap and another ranking of the magnetic orders. In our tests, r²SCAN's volumes for metals with moments on uranium ran from 4% too small to 7% too large.", "DFT can miss strong correlation in the 5f bands of uranium, so the real states at the Fermi level may be quite different.", "r²SCAN can give a metal moments that are too large, or that the real one lacks, and can choose the wrong order."], "caution": "The crystal's structure or ground state is in some doubt; see the notes after the results.", "values": {"mean_charges_e": {"U": 1.69, "Cu": 0.26, "P": -1.11}, "mean_basin_volumes_Å3": {"U": 19.6, "Cu": 12.8, "P": 19.6}}, "structure": {"cell": {"a": 3.893, "c": 6.428}, "sites": [["U", "1a", 0, 0, 0], ["Cu", "2d", "1/3", "2/3", 0.3714], ["P", "2d", "1/3", "2/3", 0.7396]], "relaxed_in": "r²SCAN", "starting_structure": "a calculated one from the Materials Project"}, "ground_state": {"method": "r²SCAN", "program": "our DFT code", "energy_above_hull_meV_per_atom": 0, "magnetic_order": "antiferromagnetic"}, "notes_on_the_results": {"notes": ["The remaining notes are on the crystal's structure and ground state.", "The ground state's moments on uranium are the spins alone, without the orbital moments that spin–orbit coupling brings. The real moments on uranium, and their order, may be quite different, and in many such metals they vanish."]}, "run_times": {"this_property": ["Our DFT code, r²SCAN single point with Bader charges (10 atoms, 676 k-points, spin-polarised): 27 s on 16 vCPUs (AMD EPYC)."]}}